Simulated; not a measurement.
{"formula": "Rb2CoPdO4", "space_group": "Amm2", "property": "band gap", "method": {"name": "HSE06, without phonons or spin–orbit coupling", "program": "dft", "known_error": "In our tests on 44 magnetic insulators of 3d metals, HSE06 missed the measured gap, mostly an edge of absorption, by 0.7 eV on average, and was usually too wide."}, "notes": ["Whether the gap is direct is judged in the zone of the magnetic cell, which is twice as large as the crystal's primitive cell and folds its bands.", "The remaining notes are on the crystal's structure and ground state.", "r²SCAN+U can choose the wrong magnetic order, or give one to a crystal that really has none."], "structure": {"cell": {"a": 5.689, "b": 4.839, "c": 11.908}, "sites": [["Rb", "2a", 0, 0, 0], ["Rb", "2b", 0.5, 0, 0.3842], ["Co", "2a", 0, 0, 0.6931], ["Pd", "2b", 0.5, 0, 0.6878], ["O", "4c", 0.2208, 0, 0.5861], ["O", "4c", 0.229, 0, 0.7949]], "relaxed_in": "r²SCAN+U (U = 2.3 eV on Co)", "starting_structure": "a calculated one from the Open Quantum Materials Database"}, "values": {"band_gap_eV": 2.31, "gap_type": "indirect, but nearly direct", "least_direct_gap_eV": 2.33, "sizes_of_the_largest_moments_within_atomic_spheres_μB": {"Co": 2.12, "O": 0.17}}, "ground_state": {"method": "r²SCAN+U", "program": "dft", "energy_above_hull_meV_per_atom": 77, "band_gap_eV": 1.04, "magnetic_order": "antiferromagnetic"}, "run_times": {"this_property": ["HSE06 single point with band energies (16 atoms, 24 k-points, bands at 5 k-points, spin-polarised): 41 s on 16 vCPUs (AMD EPYC)."]}}